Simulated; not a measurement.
{"subject": "Diffusion of one Ru adatom on Pt(111) under 3% of biaxial compression", "series": ["Adatoms on Pt(111) under 3% of biaxial compression, in which the adatom changes", "Ru adatoms on Pt(111), under strain, in which the biaxial strain changes"], "substrate": "The cell has Pt₆₄ and one adatom, in 10.77 × 10.77 Å at 60°, and is 22.3 Å high. It was cut from the fcc crystal (a = 3.926 Å in r²SCAN+rVV10), with close-packed rows along x, and its lowest 32 atoms are held. The clean slab was relaxed in each semilocal method, also from one random shake, which found nothing lower by over 0.02 eV. No other reconstruction was tried, whatever the real face does.", "method": {"r²SCAN+rVV10": "Plane-wave PAW in the DFT code, with a cutoff of 570 eV (the middle of a smooth one), 3 × 3 k-points centred on Γ, Gaussian smearing of 0.15 eV extrapolated to zero, and a dipole correction. Spin is collinear, with a free moment. Each site and saddle is converged to 0.03 eV/Å on DFT's own forces, and each saddle's DFT curvature along its path is negative or nearly zero, unless a doubt says otherwise. Forces had an SCF tolerance of 1e-6 eV an atom, which is looser than the default. Each energy had the default, and the program's search for lower electronic states.", "PBEsol": "Converged in the same way at its own lattice constant (-0.2%), with a cutoff of 420 eV. Its points began at r²SCAN+rVV10's, and it had no search of its own for other sites or paths.", "RPBE": "Converged in the same way at its own lattice constant (+1.7%), with a cutoff of 420 eV. Its points began at r²SCAN+rVV10's, and it had no search of its own for other sites or paths.", "search": "The learned potential PET-MAD-S v1.6.0 and then PET-OMat-S v1.0.0, corrected to this case's 16 r²SCAN+rVV10 points, proposed the structures. From 6 unlike places it found 2 sites and traced 2 paths between sites, and 4 exchanges with one surface atom, of which DFT followed the lowest if it came within about 0.6 eV of the hops. Every energy here is DFT's, but which sites a saddle joins, and the stability of each point in other directions, rest on that corrected potential. An exchange that DFT didn't follow can still end far below the adatom's lowest site.", "left_out": "The energies have no zero-point or thermal part, and no spin–orbit coupling. The cell is neutral, and the surface has no defects but those named."}, "known_errors": ["No measurement on a strained, capped, alloyed or partly covered metal was compared. Against 87 measured barriers on flat faces, mostly of metals, r²SCAN+rVV10's median error is 26% (0.08 eV), more often too high than too low, which misses our mark of 20%. Between cases that share an adatom or a substrate and differ by over 0.1 eV, it has the right order in 169 of 186 pairs, with a mean error of 47% of the mean difference. The measurements have errors too, and those of different laboratories sometimes differ severalfold. On the 67 that all three have, the median errors are 25% in r²SCAN+rVV10, 26% in PBEsol and 19% in RPBE.", "Against 26 measured adsorption energies of metal atoms, nearly all on metals, r²SCAN+rVV10's median error is 26% (0.53 eV; always guessing the measured median gives 15%), and it binds too strongly in 21. That misses our mark of 10%.", "A harder search from other starts, begun on another potential, was made for 24 random cases of this sort. It changed none of 31 barriers by over 0.03 eV, and 2 more had a value in only one of the searches. Rearranged structures are only met by chance, and it met one over 0.1 eV below the usual search's lowest in 1 of those cases. In one its lowest site was 1.6 eV (20%) higher.", "In 15 random cases on flat metals, two more layers with a finer k-mesh and more vacuum changed barriers by a mean of 0.01 eV (2% of their mean size) and at most 0.03 eV, and adsorption energies by a mean of 0.04 eV (1% or less of their mean size) and at most 0.14 eV. In 1 case the larger cell gave no barrier. In one more the two cells' lowest sites were unlike structures, 2.8 eV apart.", "In 11 random cases on flat metals, a wider cell changed barriers by a mean of 0.01 eV (3% of their mean size) and at most 0.07 eV, and adsorption energies by a mean of 0.04 eV (1% of their mean size) and at most 0.11 eV. In one more the two cells' lowest sites were unlike structures, 1.1 eV apart."], "meanings": "An adsorption energy is from the clean slab and the free atom, and is negative where the atom binds. A barrier for hopping is the highest saddle on the lowest route that was found from the adatom's lowest site to a copy of it, less that site's energy. A structure counts as rearranged, and not as a site, if an atom of the slab has left its place, or if the adatom lies over 2 Å below where it would touch the slab from above (by covalent radii).", "doubts": ["Some of these results are doubtful; see the notes after them."], "energies_eV": {"barrier for hopping, in the easiest direction": {"r²SCAN+rVV10": 0.143, "PBEsol": 0.171, "RPBE": 0.154}, "adsorption energy": {"r²SCAN+rVV10": -4.562, "PBEsol": -5.012, "RPBE": -3.808}}, "agreement_between_methods": ["The barrier for hopping spans 0.028 eV among these 3 methods, or 18% of their mean size.", "The adsorption energy spans 1.204 eV among these 3 methods, or 27% of their mean size.", "They agree on the sign of each energy that more than one of them gives."], "rates_per_second": {"about": "At 25, 100, 250 and 400 °C, for crossing one copy of that saddle from the site that its barrier counts from, by transition-state theory with no tunnelling or recrossing. Every method takes r²SCAN+rVV10's prefactors, which treat the adatom alone, on a held slab, as a quantum harmonic oscillator. The prefactors haven't been checked against measurements, and an error of 0.1 eV in a barrier changes a rate 49-fold at 25 °C and 5.6-fold at 400 °C.", "hopping, in the easiest direction": {"prefactor": "2.5e12, 2.5e12, 2.5e12, 2.5e12 (from vibrations of 3.1, 3.1 and 6.0 THz at the site, and 3.8 and 5.9 THz across the saddle)", "note": "The barrier is under 3 kT from 400 °C in r²SCAN+rVV10, PBEsol and RPBE. The motion is then no longer by separate hops, and the rate is only a scale.", "r²SCAN+rVV10": "9.8e9, 3.0e10, 1.1e11, 2.2e11", "PBEsol": "3.3e9, 1.2e10, 5.7e10, 1.3e11", "RPBE": "6.4e9, 2.1e10, 8.3e10, 1.8e11", "fastest_over_slowest": "3, 2.4, 1.9, 1.6"}}, "routes_in_r²SCAN+rVV10": {"barrier for hopping, in the easiest direction": "Routes of this height span the whole plane. On the corrected potential one of them has 2 moves, of 1.6 and 1.6 Å, and advances by (2.7, 0.0) Å."}, "sites_and_saddles_in_r²SCAN+rVV10": {"lowest site": {"place": "an fcc hollow (above no atom of the second layer)", "nearest_neighbours_A": "3 Pt at 2.49", "height_over_the_clean_slab's_outermost_atom_A": 1.94, "most_displaced_atom_of_the_slab": "Pt, by 0.10 Å", "adatom's_Bader_charge_e": 0.57, "adatom's_Hirshfeld_moment_muB": 2.9, "cell's_moment_muB": 4.82, "change_in_the_work_function_eV": -0.96, "atoms_around_the_adatom_A": "Ru 0.00 0.00 0.00; Pt 0.00 1.63 -1.88; Pt 1.41 -0.82 -1.88; Pt -1.41 -0.82 -1.88; Pt -2.70 1.56 -1.94; Pt 2.70 1.56 -1.94; Pt 0.00 -3.12 -1.94"}, "saddle of the hop": {"energy_over_the_lowest_site_eV": 0.143, "place": "a bridge", "nearest_neighbours_A": "2 Pt at 2.45, 1 Pt at 2.73", "height_over_the_clean_slab's_outermost_atom_A": 1.9, "most_displaced_atom_of_the_slab": "Pt, by 0.25 Å", "adatom's_Bader_charge_e": 0.58, "adatom's_Hirshfeld_moment_muB": 2.95, "cell's_moment_muB": 4.78, "change_in_the_work_function_eV": -0.9, "adatom's_rough_share_of_the_motion_along_the_path": 0.86, "atoms_around_the_adatom_A": "Ru 0.00 0.00 0.00; Pt 0.60 -1.33 -1.97; Pt -0.85 1.19 -1.97; Pt 1.88 1.09 -1.65; Pt -2.11 -1.22 -1.70; Pt 3.28 -1.24 -1.89; Pt 0.56 3.46 -1.89; Pt -0.80 -3.59 -1.90; Pt -3.51 1.10 -1.90"}, "other site 1": {"energy_over_the_lowest_site_eV": 0.063, "place": "an hcp hollow (above an atom of the second layer)", "nearest_neighbours_A": "3 Pt at 2.49", "height_over_the_clean_slab's_outermost_atom_A": 1.95, "most_displaced_atom_of_the_slab": "Pt, by 0.09 Å", "adatom's_Bader_charge_e": 0.58, "adatom's_Hirshfeld_moment_muB": 3.01, "cell's_moment_muB": 5.29, "change_in_the_work_function_eV": -0.96, "atoms_around_the_adatom_A": "Ru 0.00 0.00 0.00; Pt -1.40 0.81 -1.90; Pt 0.00 -1.62 -1.90; Pt 1.41 0.81 -1.90; Pt -2.71 -1.56 -1.93; Pt 0.00 3.13 -1.93; Pt 2.71 -1.56 -1.93"}}, "clean_surface": {"work_function_eV": {"r²SCAN+rVV10": 5.86, "PBEsol": 5.83, "RPBE": 5.59}, "top_layer's_d_band_centre_from_the_Fermi_level_eV": {"r²SCAN+rVV10": {"Pt": -2.46}}}, "free_atom": {"moment_muB": {"r²SCAN+rVV10": 4.0, "PBEsol": 4.0, "RPBE": 4.0}}, "notes_on_the_results": {"doubts": ["For the clean slab, the program warned in r²SCAN+rVV10 that it couldn't rule out a lower magnetic state."]}, "run_times": ["r²SCAN+rVV10 relaxation of a bulk metal in the DFT code (1 atoms): 10 s on 8 vCPUs (AMD EPYC).", "r²SCAN+rVV10 relaxation of a clean slab (64 atoms): 1,157 s on 16 vCPUs (AMD EPYC).", "search for sites and paths on the learned potential PET-MAD-S v1.6.0 (65 atoms): 1,518 s on 8 vCPUs (AMD EPYC).", "r²SCAN+rVV10 single points that steer the search in the DFT code, 5 runs (65 atoms): 240 to 572 s each on 16 vCPUs (AMD EPYC 9755, Intel Xeon Platinum 8488C).", "search for sites and paths on the learned potential PET-OMat-S v1.0.0, corrected to the DFT points so far (65 atoms): 152 s on 16 vCPUs (AMD EPYC).", "search for sites and paths on the learned potential PET-OMat-S v1.0.0, corrected to the DFT points so far, 2 runs (65 atoms): 82 to 85 s each on 8 vCPUs (AMD EPYC, Intel Xeon).", "r²SCAN+rVV10 points that settle a minimum, and its search for lower states, in the DFT code, 2 runs (65 atoms): 638 to 996 s each on 16 vCPUs (AMD EPYC).", "r²SCAN+rVV10 points that settle a saddle, and its search for lower states, in the DFT code (65 atoms): 1,027 s on 16 vCPUs (Intel Xeon).", "r²SCAN+rVV10 single point of a clean slab, with the search for lower states, in the DFT code (64 atoms): 2,560 s on 16 vCPUs (Intel Xeon).", "r²SCAN+rVV10 states of a free atom in the DFT code (1 atoms): 60 s on 8 vCPUs (AMD EPYC).", "r²SCAN+rVV10 single points for the adatom's vibrations in the DFT code, 2 runs (65 atoms): 771 to 1,891 s each on 16 vCPUs (AMD EPYC, Intel Xeon).", "PBEsol relaxation of a bulk metal in the DFT code (1 atoms): 7 s on 8 vCPUs (AMD EPYC).", "PBEsol relaxation of a clean slab, 2 runs (64 atoms): 22 to 291 s each on 16 vCPUs (AMD EPYC, Intel Xeon 6975P-C).", "PBEsol single point of a clean slab, with the search for lower states, in the DFT code (64 atoms): 291 s on 16 vCPUs (AMD EPYC 9755).", "PBEsol states of a free atom in the DFT code (1 atoms): 14 s on 8 vCPUs (AMD EPYC).", "PBEsol points that settle a minimum, and its search for lower states, in the DFT code, 2 runs (65 atoms): 667 to 710 s each on 16 vCPUs (Intel Xeon).", "PBEsol points that settle a saddle, and its search for lower states, in the DFT code (65 atoms): 476 s on 16 vCPUs (AMD EPYC).", "RPBE relaxation of a bulk metal in the DFT code (1 atoms): 8 s on 8 vCPUs (AMD EPYC).", "RPBE relaxation of a clean slab, 2 runs (64 atoms): 16 to 419 s each on 16 vCPUs (AMD EPYC, Intel Xeon 6975P-C).", "RPBE single point of a clean slab, with the search for lower states, in the DFT code (64 atoms): 223 s on 16 vCPUs (AMD EPYC).", "RPBE states of a free atom in the DFT code (1 atoms): 16 s on 8 vCPUs (AMD EPYC).", "RPBE points that settle a minimum, and its search for lower states, in the DFT code, 2 runs (65 atoms): 174 to 218 s each on 16 vCPUs (AMD EPYC).", "RPBE points that settle a saddle, and its search for lower states, in the DFT code (65 atoms): 381 s on 16 vCPUs (AMD EPYC)."]}